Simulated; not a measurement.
{"formula": "In3SbTe6", "space_group": "P2_1/m", "property": "spin–orbit splittings at the band edges", "method": {"name": "r²SCAN with spin–orbit coupling", "program": "dft", "known_error": "In our tests on 11 semiconductors with no atom heavier than tellurium, r²SCAN's split-off energies were typically 5% under the measured ones (in Carrier and Wei, arXiv:cond-mat/0403409), while its gaps are usually too narrow, and its spin splittings have had only one test against measurement (Sakano et al., arXiv:1205.3005)."}, "notes": ["The bands, and so the gap, were made self-consistent with spin–orbit coupling, with no atom moved.", "The crystal has an inversion, which with time reversal keeps every level twofold, so no band's spins are split.", "Coordinates of k are in the reciprocal axes of the conventional cell.", "The remaining notes are on the crystal's structure and ground state.", "Without spin–orbit coupling, a narrow gap in r²SCAN+rVV10 of a compound of Sb, Te, Hg or Tl can be too wide as well as too narrow."], "caution": "The crystal's structure or ground state is in some doubt; see the notes after the results.", "values": {"r²SCAN_gap_without_the_coupling_eV": 0.18, "r²SCAN_gap_with_the_coupling_eV": 0.17, "valence_top_at": "near k = (0.18, 0.19, −0.21)", "conduction_bottom_at": "near k = (0.21, 0, −0.17)", "valence_spin_splitting_meV": 0, "valence_spin_splitting_coefficient_α_eV_Å": 0, "conduction_spin_splitting_meV": 0, "conduction_spin_splitting_coefficient_α_eV_Å": 0}, "structure": {"cell": {"a": 12.422, "b": 4.244, "c": 13.795, "beta": 116.33}, "sites": [["In", "2e", 0.0481, 0.25, 0.3363], ["In", "2e", 0.2968, 0.25, 0.0621], ["In", "2e", 0.649, 0.25, 0.6885], ["Sb", "2e", 0.2598, 0.25, 0.7575], ["Te", "2e", 0.0604, 0.25, 0.8132], ["Te", "2e", 0.2974, 0.25, 0.4362], ["Te", "2e", 0.4969, 0.25, 0.2756], ["Te", "2e", 0.6335, 0.25, 0.0516], ["Te", "2e", 0.8449, 0.25, 0.897], ["Te", "2e", 0.8662, 0.25, 0.4078]], "relaxed_in": "r²SCAN+rVV10", "starting_structure": "a calculated one from the Alexandria database"}, "ground_state": {"method": "r²SCAN+rVV10", "program": "dft", "energy_above_hull_meV_per_atom": 62, "magnetic_order": "none"}, "notes_on_the_results": {"notes": ["Without the coupling, neither edge is a threefold level that lies clear of the other bands, so no split-off energy is given.", "The remaining notes are on the crystal's structure and ground state.", "The ground state's band edges weren't searched for again with spin–orbit coupling, so its gap with that may be too wide."]}, "run_times": {"this_property": ["r²SCAN single point (20 atoms, 18 k-points): 23 s on 4 vCPUs (AMD EPYC).", "r²SCAN single point (20 atoms, 70 k-points): 14 s on 16 vCPUs (AMD EPYC).", "r²SCAN single point with band energies, 3 runs (20 atoms, 40 k-points): from 18 s (bands at 27 k-points) to 36 s (bands at 83 k-points) on 16 vCPUs (AMD EPYC), summing to 75 s.", "r²SCAN+SOC single point with band energies (20 atoms, 32 k-points, with a search for the band edges over many further k-points): 53 s on 16 vCPUs (AMD EPYC).", "Together these used 39 vCPU-minutes."]}}